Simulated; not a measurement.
{"formula": "K3Pa2NpN6", "space_group": "C2/m", "property": "magnetic ground state among collinear orders", "method": {"name": "r²SCAN", "program": "dft", "known_error": "On compounds of Ce, Yb and the actinides in our tests, it told rightly whether a magnet has a net moment or is an antiferromagnet in 29 of 41, and gave moments to 30 of 43 that have no magnetic order."}, "notes": ["The moments are spins alone, and a site's is that within a sphere whose radius is about 0.4 of its atom's shortest bond.", "A label such as N2 counts that element's sites, in the structure's order.", "The values with spin–orbit coupling rest on a further run, with no atom moved and the spins started along c. All the others leave it out. A small change in an actinide's spin doesn't show that the coupling matters little.", "Few compounds of Pa have been made, so a missing competing phase is likelier than usual.", "A partly filled 5f shell has several states in r²SCAN, and a calculation can end in one that is up to 0.1 eV per atom above the lowest, with another gap and another ranking of the magnetic orders.", "The moments on neptunium are the spins alone, without the orbital moment, which opposes the spin and is usually as large or larger. The real moments on neptunium, and their order, may be quite different, or they may vanish.", "r²SCAN puts the filled 5f levels of neptunium too high and the empty ones too low, so the real gap may be much wider than r²SCAN's.", "With spin–orbit coupling a gap in r²SCAN is usually too narrow, so it needn't be nearer the real one than the gap without."], "caution": "Some of these results are doubtful; see the notes after them.", "structure": {"cell": {"a": 6.245, "b": 10.654, "c": 6.729, "beta": 108.8}, "sites": [["K", "2a", 0, 0, 0], ["K", "4g", 0, 0.3356, 0], ["Pa", "4h", 0, 0.1652, 0.5], ["Np", "2d", 0, 0.5, 0.5], ["N", "4i", 0.2142, 0, 0.6643], ["N", "8j", 0.2147, 0.3373, 0.659]], "relaxed_in": "r²SCAN", "starting_structure": "a calculated one from the Alexandria database"}, "values": {"magnetic_order": "antiferromagnetic", "kind_of_order_is_decided_in_this_method": true, "net_moment_μB_per_formula_unit": 0.0, "site_moments_μB": {"Np": [1.94, -1.94], "N2": [0.06, -0.06]}, "with_spin_orbit": {"sizes_of_spin_moments_μB": {"Np": 1.75}}, "without_it_on_the_same_k_points": {"sizes_of_spin_moments_μB": {"Np": 1.94}}, "list_of_orders": [{"order": "the ground state's order (spins opposed in half of the Np–Np pairs at 6.17 Å and all at 6.73 Å)", "energy_meV_per_magnetic_atom": -0.7}, {"order": "spins opposed in half of the Np–Np pairs at 6.17 Å and none at 6.73 Å", "energy_meV_per_magnetic_atom": -0.6}, {"order": "spins opposed in all of the Np–Np pairs at 6.17 Å and all at 6.73 Å", "energy_meV_per_magnetic_atom": -0.1}, {"order": "spins opposed in none of the Np–Np pairs at 6.17 Å and all at 6.73 Å", "energy_meV_per_magnetic_atom": -0.1}, {"order": "parallel spins", "energy_meV_per_magnetic_atom": 0}]}, "ground_state": {"method": "r²SCAN", "program": "dft", "energy_above_hull_meV_per_atom": 27}, "notes_on_the_results": {"notes": ["By their coarse meshes of k-points, the list's energies can be several meV off.", "The lowest orders that were compared lie within 1 meV per magnetic atom of each other, so in this method the crystal would order only below about 10 K, if at all, unless other pairs of spins couple more strongly.", "Spins are opposed in half of the Np–Np pairs at 6.17 Å and in all at 6.24 Å. The spins form alternating (1 1 −1) layers, 4.7 Å apart. With its spins parallel, the net moment is 2.00 μB per formula unit, which counts the spin outside the spheres too.", "This is the lowest state found from seven collinear starts. The list's distances and energies, per Np, are from rougher runs with fewer k-points, on the structure relaxed from parallel spins. With the full k-points, and relaxed only where that promised a gain, this state lies 0.9 meV per Np below parallel spins. Relaxing this order promised next to no gain, so its structure is the one to which the parallel start relaxed. The list leaves out further states, from 0.0 up."]}}